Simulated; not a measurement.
{"formula": "Cs2TiCl6", "space_group": "Fm-3m", "property": "electronic permittivity and Born charges", "method": {"name": "HSE06 perturbation theory, with the ions held, on the structure from r²SCAN+rVV10", "program": "dft", "known_error": "In our tests of HSE06 on 19 crystals without moments, the electronic permittivity was typically 2% from the measured one, and at worst 35% too low."}, "notes": ["The indices and the reflectance, at normal incidence, hold well below the gap and above the vibrations, and the polarisability is by Clausius and Mossotti's relation.", "Tensors have x along a and y in the plane of a and b, and a Born tensor is that of the atom at its site's listed position, with a row for each direction of the field.", "The structure's stability wasn't tested in HSE06.", "The remaining notes are on the crystal's structure and ground state.", "The gap of a halide in r²SCAN+rVV10 is typically 25 to 35% too narrow, by our tests."], "values": {"electronic_permittivity": 3.06, "refractive_index": 1.75, "principal_refractive_indices": [1.749, 1.749, 1.749], "birefringence": 0.0, "reflectance_below_the_gap": 0.074, "electronic_polarisability_Å3_per_formula_unit": 25.4, "electronic_permittivity_tensor": [[3.06, 0, 0], [0, 3.06, 0], [0, 0, 3.06]], "born_charges_e": [{"site": "Cs", "mean": 1.34}, {"site": "Ti", "mean": 4.17}, {"site": "Cl", "mean": -1.14, "tensor": [[-1.96, 0, 0], [0, -0.73, 0], [0, 0, -0.73]]}]}, "structure": {"cell": {"a": 10.149}, "sites": [["Cs", "8c", 0.25, 0.25, 0.25], ["Ti", "4a", 0, 0, 0], ["Cl", "24e", 0.2318, 0, 0]], "relaxed_in": "r²SCAN+rVV10", "starting_structure": "a measured one from the Crystallography Open Database"}, "ground_state": {"method": "r²SCAN+rVV10", "program": "dft", "energy_above_hull_meV_per_atom": 0, "magnetic_order": "none"}, "run_times": {"this_property": ["HSE06 single point (9 atoms, 16 k-points): 9 s on 16 vCPUs (AMD EPYC).", "HSE06 DFPT permittivity and Born charges with their ground state (9 atoms, 16 k-points, further k-points of its own for the field's response): 32 s on 16 vCPUs (AMD EPYC).", "Together these used 11 vCPU-minutes."]}}